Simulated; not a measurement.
{"formula": "Sc4MgFe", "space_group": "F-43m", "property": "magnetic moments under pressure", "method": {"name": "r²SCAN, from cells of slightly less and more volume with the shape and atoms relaxed, at 0 K", "program": "dft", "known_error": "In our tests of r²SCAN on three strongly magnetic metals, the net moment's fall with pressure was within 12% of the measured one in two of them, but three times too small in YFe₂, and in 29 crystals whose d ln m/d ln V was 1 or more, another meta-GGA found no magnetic order in half, and typically differed by a factor of two in the rest."}, "notes": ["The remaining notes are on the crystal's structure and ground state.", "r²SCAN puts the magnetic metals Cr, Fe and Co too low in energy beside many of their compounds, so one that has been made can seem unstable, most of all where that element is among its competing phases.", "r²SCAN can give a metal moments that are too large, or that the real one lacks, and can choose the wrong order."], "caution": "Some of these results are doubtful; see the notes after them.", "structure": {"cell": {"a": 12.828}, "sites": [["Sc", "16e", 0.0959, 0.0959, 0.0959], ["Sc", "24f", 0.3076, 0, 0], ["Sc", "24g", 0.5654, 0.25, 0.25], ["Mg", "16e", 0.3315, 0.3315, 0.3315], ["Fe", "16e", 0.8899, 0.8899, 0.8899]], "relaxed_in": "r²SCAN", "starting_structure": "a guess, made by putting other elements into a known structure and scaling its cell"}, "values": {"log_moment_slope_with_log_volume": 1.41, "hydrostatic_bulk_modulus_GPa": 56.6}, "ground_state": {"method": "r²SCAN", "program": "dft", "energy_above_hull_meV_per_atom": 100, "magnetic_order": "ferrimagnetic"}, "notes_on_the_results": {"notes": ["With 2% less and more volume (steps of 0.02 in ln V), and the shape and atoms relaxed, in the same magnetic order, the pressure changes by +1.17 and −1.09 GPa, which is a bulk modulus of 56.6 GPa.", "The integral of the spin density's size, which is 0.71 μB per atom, changes by −2.91% when squeezed and by +2.72% when stretched, so d ln m/d ln V is 1.41. The net moment changes by −0.033 and +0.032 μB per formula unit.", "Its elastic constants didn't settle whether the structure is mechanically stable, and these results are for it with its symmetry kept."]}, "run_times": {"this_property": ["r²SCAN relaxation in a fixed cell, 3 runs (24 atoms, 6×6×6 k-mesh, spin-polarised): from 77 s (2 steps) to 2.2 min (3 steps) on 16 vCPUs (Intel Xeon), summing to 5.5 min."]}}